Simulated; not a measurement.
{"property": "formation energy and charge levels of a defect in a 2D semiconductor or insulator", "host": "monolayer PtSe₂ (1T)", "formula": "PtSe2", "defect": "O on a site of Se beside O on a site of Se in the same plane of atoms", "symbol": "O_Se–O_Se", "series": ["Atoms on a site of Se, beside another of the same in the same plane of atoms, in monolayer PtSe₂, with what is put in changing", "Monolayers with O on the site of an anion beside O on the site of an anion in the same plane of atoms, with the host changing"], "method": "Plane-wave PAW DFT in our DFT code, on a free-standing monolayer that repeats only in its plane, with no symmetry and no vibrations. r²SCAN+rVV10 made 73 rough relaxations in a cell of 36 sites at one k-point, from different sites, remade bonds, random moves and net spins, and from the lowest neutral shapes among 120 relaxations in a learned potential. The search had no starts from the learned potential PET-MAD. In 3,051 other cases its starts gave a neutral form over 0.1 eV (4% of a typical gap) below the other first starts' in 1.0%, and such a form of another defect in 2.4%. That test covered only neutral states. r²SCAN+rVV10 relaxed the lowest few at each charge in the main cell of 75 sites at Γ, and HSE06, which has no dispersion here, relaxed the lowest few of those, and each charge's shape at the next. r²SCAN+rVV10 also tried HSE06's lowest. rev-vdW-DF2 relaxed only r²SCAN+rVV10's lowest, or failing that HSE06's. Each of these three functionals has its own lattice, which is held. Forces were brought under 0.025 eV/Å. The charges from −2 to +2 were tried. The screened hybrid is a single point on HSE06's structure. It is r²SCAN with a share of exact exchange that follows the sheet's calculated screening, from 6% at short range to 100% at long range. Spin–orbit coupling is only in the values that name it, which are single points with any moment along the normal. Each listed charge's lowest state in the main cell was tested by our DFT code's search for lower electronic states. A charged cell is corrected to a lone defect by our own form of the dielectric-slab correction (after Komsa and others, Phys. Rev. X 4, 031044), with r²SCAN+rVV10's static polarisabilities and the far atoms' potentials.", "lab_check_and_known_error": "This kind missed its lab check for levels, sites and ionisation energies, and passed it for the type of doping. The levels were measured by tunnelling in Mo and W dichalcogenides on substrates, while these sheets are free, and are themselves uncertain by 0.1 to 0.35 eV. With spin–orbit shifts added, HSE06's one-electron levels missed 21 measured depths by 0.30 eV on average (14% of the gap, against a mark of 10%), mostly by being shallower, and ordered 87% of clearly different pairs rightly. Its charge transition levels missed 12 by 0.29 eV (15%), the screened hybrid's by 0.27 (14%), and both ordered only 55% rightly. HSE06 had the measured type of doping in 24 of 26 cases, and the site, shape or spin in 10 of 14, some of them measured on thicker crystals, and two hosts' ionisation energies missed by 3% on average. Before doubtful measurements were set aside those were 25 of 29, 10 of 15 and, for three hosts, 6%. No formation energy was checked against a measurement. In r²SCAN+rVV10, and mostly in Mo and W dichalcogenides, a cell about twice as large moved formation energies and levels by 0.02 eV on average (under 1% of the mean energy or gap), though a shallow carrier's can move by 0.2. In that functional VASP repeated 49 formation energies to 0.02 eV on average (0.7% of their mean size), and 99 levels to under 0.01 eV (0.3% of the gap). In 59 cases from across this kind, a search with three times the starts found an HSE06 state that was over 0.1 eV lower (4% of a typical gap) at 10 of 195 charges, by up to 0.85 eV, though at none in a Mo or W dichalcogenide.", "definitions": "A defect counts as named while its guests stay near their sites and no other atom leaves its own by most of a bond. Other defects of the same atoms, such as swaps, weren't searched in full. Charge transition levels are thermodynamic, between the lowest shapes and spins found at each charge, and include the weakly screened energy of charging a sheet in vacuum. Of the band gaps, only the screened hybrid's and G₀W₀'s have that energy too, so a level just beyond another method's edge (a negative depth) can be inside a free sheet's gap. The screened hybrid's depths can be a few tenths of an eV too large, as its gap is mostly wider than G₀W₀'s and lacks spin–orbit coupling. A substrate or a dielectric would narrow the gap, and make donors and acceptors shallower. A carrier spreads over the cell if its mean weight on the outer half of the atoms is over 60% of that on all. A charge that is only such a carrier isn't counted, and a method that doesn't hold a charge has no value for its levels. A defect that is positive at mid-gap acts as a donor, and one that is negative as an acceptor, while a neutral one may still be a deep trap. There two charges are given where a level lies within 0.1 eV, and a neutral defect's spread carrier counts as given up. The screening length is 2π times the in-plane polarisability. One-electron levels are Kohn–Sham eigenvalues above that method's valence band, aligned by the far atoms with no charge correction. They're among the ten bands on either side of the last filled one, less those that spread over the cell. Without spin or spin–orbit coupling each holds two electrons. HSE06's solid reservoirs have r²SCAN+rVV10's cells, which are scaled to its own minimum unless they hold layers, chains or molecules. In a limit that is rich in one of the host's elements, the monolayer sets the other's, and no further compound is considered. A method in which the monolayer is unstable against its elements has no such limits. Heights count from the bent sheet, and nearest atoms are in Å from the defect's middle, with z along the normal. Moments are Hirshfeld's. A small v is a vacancy.", "notes": ["HSE06 suits metals poorly, so its formation energies that rest on metallic Pt are less sure, though the levels don't rest on that. In HSE06, r²SCAN+rVV10 and rev-vdW-DF2 that metal has a cohesion of about 4.9, 6.1 and 5.9 eV an atom.", "In r²SCAN+rVV10 the level to the charge +2 lies well inside the valence band, and isn't listed.", "In r²SCAN+rVV10 the level to the charge +1 lies well inside the valence band, and isn't listed.", "In HSE06 the level to the charge -2 lies well inside the conduction band, and isn't listed."], "host_values": {"lattice_constants_Å": {"HSE06": [3.692], "r²SCAN+rVV10": [3.684], "rev-vdW-DF2": [3.719]}, "bonds_in_HSE06_Å": {"Pt–Se": [2.5]}, "band_gap_eV": {"HSE06": 1.98, "screened hybrid": 2.47, "r²SCAN+rVV10": 1.57, "rev-vdW-DF2": 1.3, "r²SCAN+rVV10 with spin–orbit coupling": 1.4, "G₀W₀ from r²SCAN, on HSE06's structure": 2.35}, "valence_band_from_the_vacuum_eV": {"HSE06": -6.13, "screened hybrid": -6.44, "r²SCAN+rVV10": -5.95, "rev-vdW-DF2": -5.86, "r²SCAN+rVV10 with spin–orbit coupling": -5.75}, "static_screening_length_in_r²SCAN+rVV10_Å": 45.9, "formation_energy_eV_per_formula_unit": {"HSE06": -1.55, "r²SCAN+rVV10": -1.06, "rev-vdW-DF2": -0.88}}, "formation_energy_when_neutral_eV": {"caution": "Some of these results are doubtful; see the notes after them.", "from O₂ gas and solid Se (P3_121)": {"HSE06": 1.66, "r²SCAN+rVV10": 0.73, "rev-vdW-DF2": 0.45}, "on the two limits": "They are lower bounds, since a guest's own compounds with the host's elements may form first, which can raise them by several eV.", "Pt-rich, with O from O₂ gas": {"HSE06": 0.11, "r²SCAN+rVV10": -0.33, "rev-vdW-DF2": -0.42}, "Se-rich, with O from O₂ gas": {"HSE06": 1.66, "r²SCAN+rVV10": 0.73, "rev-vdW-DF2": 0.45}, "notes_on_the_results": {"caution": ["The defect overlaps its images, so this value depends on the cell's size. In r²SCAN+rVV10 it moves by +0.13 eV from Γ to the zone's boundary."]}}, "energy_to_part_it_into_its_two_neutral_defects_eV": {"HSE06": -0.06, "r²SCAN+rVV10": -0.05, "rev-vdW-DF2": -0.05}, "charge_with_the_Fermi_level_at_mid_gap": {"HSE06": "0", "screened hybrid": "0", "r²SCAN+rVV10": "0", "rev-vdW-DF2": "0"}, "charges_stable_within_the_gap": {"HSE06": [0], "screened hybrid": [0, -1]}, "charge_transition_levels": [{"transition": "(0/-1)", "from_the_vacuum_eV": {"HSE06": -4.13, "screened hybrid": -4.15, "r²SCAN+rVV10": -4.13, "r²SCAN+rVV10 with spin–orbit coupling": -4.11}, "above_the_valence_band_eV": {"HSE06": 2.0, "screened hybrid": 2.29, "r²SCAN+rVV10": 1.82, "r²SCAN+rVV10 with spin–orbit coupling": 1.64}, "below_the_conduction_band_eV": {"HSE06": -0.03, "screened hybrid": 0.19, "r²SCAN+rVV10": -0.25, "r²SCAN+rVV10 with spin–orbit coupling": -0.24}}], "agreement_of_the_methods": "HSE06, r²SCAN+rVV10 and rev-vdW-DF2 agree on the sign of the formation energy from the elements, and span 1.21 eV, or 73% of the largest. HSE06, screened hybrid, r²SCAN+rVV10 and rev-vdW-DF2 agree on its charge at mid-gap. From the vacuum, the 3 functionals' (0/-1) levels span 0.02 eV, or 1% of HSE06's gap.", "states": [{"charge": 0, "method": "HSE06", "net_spin_μB": 0, "structure": "One O lies 0.61 Å inwards and 0.08 Å sideways from a site of Se, with 3 Pt at 2.13 and 2.19 (×2) Å. One O lies 0.61 Å inwards and 0.08 Å sideways from a site of Se, with 3 Pt at 2.13 and 2.19 (×2) Å. The two sites are 3.69 Å apart, in one plane of atoms. The sheet bends by 0.2 Å across the cell. The O and the other O are 3.53 Å apart.", "Bader_charges_e": ["O -0.90", "O -0.90"], "one_electron_levels_in_the_gap_eV": {"HSE06": [], "r²SCAN+rVV10 with spin–orbit coupling": []}, "nearest_atoms": ["O 0.88 -1.53 0.53", "O -0.88 1.53 0.52", "Pt 2.63 -0.60 -0.26", "Pt 0.80 2.58 -0.27", "Pt 0.90 -3.60 -0.18", "Pt -2.67 2.58 -0.18", "Pt -0.86 -0.49 -0.32", "Se -2.77 0.47 -1.47", "Se -0.98 -2.64 -1.47", "Se 0.93 0.53 -1.69", "Se 2.78 -2.72 -1.54", "Se -0.97 3.76 -1.55", "Se 2.54 1.47 1.12", "Se -2.63 -1.52 1.13", "Se 4.44 -1.61 1.17", "Se 0.82 4.65 1.16", "Se -0.90 -4.67 1.23", "Se -4.49 1.56 1.22", "Se -2.71 4.68 1.19", "Se 2.70 -4.69 1.19"]}, {"charge": -1, "method": "HSE06", "net_spin_μB": 1, "structure": "One O lies 0.61 Å inwards and 0.07 Å sideways from a site of Se, with 3 Pt at 2.12, 2.16 and 2.20 Å. One O lies 0.50 Å inwards and 0.45 Å sideways from a site of Se, with 2 Pt at 2.07 Å. From it, that site's other neighbours are 1 Pt at 2.66 Å. The two sites are 3.69 Å apart, in one plane of atoms. The sheet bends by 0.2 Å across the cell. The O and the other O are 3.29 Å apart.", "largest_moments_μB": ["Pt 0.42", "Se 0.30", "O 0.09"], "Bader_charges_e": ["O -0.90", "O -0.88"], "one_electron_levels_in_the_gap_eV": {"HSE06": ["0.88: up, filled, 54% on Se, 36% on Pt, 10% on O", "0.10: down, filled, 44% on Se, 37% on O, 20% on Pt"], "r²SCAN+rVV10 with spin–orbit coupling": ["1.21: filled"]}, "charge_correction_eV": 0.76, "nearest_atoms": ["O 0.77 -1.45 0.54", "O -0.77 1.45 0.66", "Pt 0.67 2.64 -0.22", "Pt -0.96 -0.38 -0.28", "Pt 2.49 -0.50 -0.26", "Pt 0.73 -3.48 -0.19", "Pt -2.96 2.77 -0.11", "Se 0.80 0.63 -1.68", "Se -1.17 -2.53 -1.47", "Se 2.62 -2.61 -1.56", "Se -2.89 0.64 -1.35", "Se -1.15 3.81 -1.42", "Se 2.44 1.55 1.14", "Se -2.79 -1.38 1.16", "Se 0.64 4.74 1.20", "Se -1.06 -4.53 1.23", "Se 2.54 -4.56 1.19", "Se 4.30 -1.51 1.16", "Se -4.76 1.73 1.23", "Se -2.98 4.86 1.20"]}], "lowest_neutral_shapes_of_the_search": [{"method": "r²SCAN+rVV10, roughly, in the small cell", "above_the_lowest_eV": 0.0, "net_spin_μB": 0, "structure": "One O lies 0.57 Å inwards and 0.08 Å sideways from a site of Se, with 3 Pt at 2.15 and 2.21 (×2) Å. One O lies 0.58 Å inwards and 0.08 Å sideways from a site of Se, with 3 Pt at 2.15 and 2.21 (×2) Å. The two sites are 3.68 Å apart, in one plane of atoms. The O and the other O are 3.56 Å apart."}, {"method": "r²SCAN+rVV10, roughly, in the small cell", "above_the_lowest_eV": 1.75, "net_spin_μB": 0, "structure": "One Se lies 0.20 Å outwards and 1.32 Å sideways from a site of Se, with 1 O at 1.77 Å and 2 Pt at 2.44 and 2.53 Å. From it, that site's other neighbours are 1 Pt at 3.74 Å. One O lies 0.31 Å outwards and 1.37 Å sideways from a site of Se, with 1 Se at 1.77 Å and 1 Pt at 2.10 Å. From it, that site's other neighbours are 2 Pt at 2.93 and 3.76 Å. One O lies 0.54 Å inwards and 0.22 Å sideways from a site of Se, with 3 Pt at 2.10 and 2.12 (×2) Å. The O and the other O are 2.67 Å apart."}, {"method": "r²SCAN+rVV10, roughly, in the small cell", "above_the_lowest_eV": 2.24, "net_spin_μB": 0, "structure": "One Se lies 0.23 Å outwards and 1.22 Å sideways from a site of Se, with 1 O at 1.77 Å and 2 Pt at 2.43 and 2.60 Å. From it, that site's other neighbours are 1 Pt at 3.71 Å. One O lies 0.64 Å inwards and 0.07 Å sideways from a site of Se, with 3 Pt at 2.13, 2.15 and 2.19 Å. One O lies 0.44 Å outwards and 1.23 Å sideways from a site of Se, with 1 Se at 1.77 Å and 1 Pt at 2.18 Å. From it, that site's other neighbours are 2 Pt at 2.93 and 3.91 Å. The sheet bends by 0.2 Å across the cell. The O and the other O are 5.07 Å apart."}], "run_times": ["r²SCAN+rVV10 single point in our DFT code (36 atoms): 16 s on 4 vCPUs (AMD EPYC).", "r²SCAN+rVV10 rough relaxations of the search, up to eight in turn, in our DFT code, 15 runs (36 atoms): 50 to 981 s each on 4 vCPUs (AMD EPYC 9755).", "relaxations with a learned potential, and not DFT (36 atoms): 3 s on one shared H100.", "r²SCAN+rVV10 single point in our DFT code, 5 runs (75 atoms): 33 to 157 s each on 16 vCPUs (AMD EPYC, AMD EPYC 9755, Intel Xeon 6975P-C).", "r²SCAN+rVV10 relaxation in our DFT code, 14 runs (75 atoms): 81 to 354 s each on 16 vCPUs (AMD EPYC 9755, Intel Xeon 6975P-C).", "HSE06 single point in our DFT code (75 atoms): 195 s on 16 vCPUs (AMD EPYC).", "HSE06 relaxation in our DFT code, 9 runs (75 atoms): 14 to 47 s each on one H100.", "HSE06 search for a lower electronic state in our DFT code, 3 runs (75 atoms): 43 to 56 s each on one H100.", "r²SCAN+rVV10 search for a lower electronic state in our DFT code, 3 runs (75 atoms): 400 to 586 s each on 16 vCPUs (AMD EPYC 9755, Intel Xeon 6975P-C).", "screened hybrid single point in our DFT code (75 atoms): 23 s on one H200.", "screened hybrid single point with a search for a lower electronic state in our DFT code, 3 runs (75 atoms): 38 to 90 s each on one H100.", "rev-vdW-DF2 single point in our DFT code (75 atoms): 33 s on 16 vCPUs (AMD EPYC).", "rev-vdW-DF2 relaxation with a search for a lower electronic state in our DFT code, 3 runs (75 atoms): 65 to 408 s each on 16 vCPUs (AMD EPYC 9755, Intel Xeon 6975P-C).", "r²SCAN+rVV10 spin–orbit single point in our DFT code (75 atoms): 12 s on one H100.", "r²SCAN+rVV10 spin–orbit single point with a search for a lower electronic state in our DFT code, 3 runs (75 atoms): 18 to 31 s each on one H100."]}